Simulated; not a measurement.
{"formula": "MoS2", "space_group": "R3m", "property": "a dopant's or impurity's charge states, levels and formation energy", "of": {"defect": "Si on Mo's site"}, "series": ["Guests on Mo's site in MoS2 (R3m)", "Si on Mo's site in different crystals"], "results": {"r²SCAN+rVV10": {"method": {"name": "r²SCAN+rVV10 supercell at one k-point, searched from several starting structures in PBEsol, corrected for its size, and set against HSE06's band edges, with the energies of the states that are stable or nearly so from a larger supercell of 96 atoms at four k-points", "program": "VASP 6.6.1 for the supercells and the alignment of the band edges, and our DFT code for the host's permittivities, gap in HSE06 and competing phases, with our own scripts for the search, the relaxations and the size correction", "known_error": "As it's run here, against 16 measured levels of s and p elements on a site (12 in Si or Ge), this method was 0.09 eV off on average, or 7% of the gap (34% at worst), where guessing mid-gap is 31% off. That passed our mark. It gave no value for 2 more. The tests of the method as it's run here weren't blind: the calculation, and our rules for which values count, were refined after results on those cases had been seen, though nothing was fitted to them. Formation energies were checked only for 8 interstitial 3d metals in Si, and were 0.43 eV (16%) from measured ones on average, and mostly too low.", "formation_energies": "They are VASP's, all lowered by 0.07 eV, which is our DFT code's difference from it on single points at a charge of −2, each with its own elements. That is because VASP's PAW files here are lighter."}, "values": {"host_band_gap_in_HSE06_eV": 1.43, "stable_charges": [0, -1, -2], "transition_levels": [{"charges": "0/-1", "above_valence_band_eV": 0.35, "below_conduction_band_eV": 1.08}, {"charges": "-1/-2", "above_valence_band_eV": 0.6, "below_conduction_band_eV": 0.83}], "formation_energy_with_fermi_level_at_valence_band_top_eV": {"+1": 3.7, "0": 3.48, "-1": 3.83, "-2": 4.43}, "formation_energy_with_fermi_level_in_mid_gap_eV": 3.0, "growth_for_these_energies": {"favours_the_defect": "most", "chemical_potentials_from_elements_at_0_K_eV": {"Si": -0.26, "Mo": -0.98}, "in_equilibrium_with": ["solid SiS₂ from the Materials Project"]}, "unpaired_electrons": {"0": 2, "-1": 1, "-2": 0}, "capture_of_a_carrier": {"check_of_the_relaxation_energy": {"method": "r²SCAN+rVV10 in VASP, on its own structures, corrected for each cell's size", "in_the_first_supercell_at_one_k_point_eV": 0.04, "in_96_atoms_with_four_k_points_eV": 0.01}, "charge_before": -1, "captures": "electron", "zero_phonon_line_eV": 0.83, "relaxation_energy_eV": 0.04, "mean_phonon_energy_meV": null, "huang_rhys_factor": null, "classical_barrier_to_nonradiative_capture_eV": null, "emission_peak_if_radiative_eV": 0.78, "emission_width_at_300_K_eV": 0.11}}, "bader_charges": {"method": "Bader's partition of r²SCAN+rVV10's density in our DFT code, on VASP's structures and spins, in units of e. They are usually much smaller than formal charges.", "by_the_cell's_charge": {"0": {"guest": 2.38, "atom_that_it_replaces": 1.33, "nearest_neighbours": [{"element": "S", "count": 5, "mean_charge": -0.9, "in_the_perfect_crystal": -0.66}]}, "−1": {"guest": 2.27, "atom_that_it_replaces": 1.33, "nearest_neighbours": [{"element": "S", "count": 6, "mean_charge": -0.86, "in_the_perfect_crystal": -0.66}]}, "−2": {"guest": 2.29, "atom_that_it_replaces": 1.33, "nearest_neighbours": [{"element": "S", "count": 6, "mean_charge": -0.88, "in_the_perfect_crystal": -0.66}]}}}, "second_code": {"method": "Our DFT code repeated the stable states in r²SCAN+rVV10 as single points on VASP's structures and spins, with its own PAW files and its own energies of the elements. It then searched each for a lower electronic state, with the spin free and the atoms held. The structures, the band edges, any change in a larger supercell and any hydrogen-like estimate are taken from the first calculation, so those aren't checked.", "levels_above_valence_band": {"(0/−1)": {"VASP_eV": 0.35, "dft_eV": 0.34, "difference_as_percent_of_the_gap": -1.2}, "(−1/−2)": {"VASP_eV": 0.6, "dft_eV": 0.58, "difference_as_percent_of_the_gap": -1.6}}, "formation_energy_from_the_elements_in_mid_gap": {"VASP_eV": 3.79, "dft_eV": 3.72, "difference_as_percent": -1.7}, "search_by_charge": {"0": "It found no state more than 0.05 eV lower.", "−1": "It found no state more than 0.05 eV lower.", "−2": "It found no state more than 0.05 eV lower."}}}, "HSE06": {"method": {"name": "HSE06 supercell at one k-point, with the atoms relaxed from where r²SCAN+rVV10 left them after a search in PBEsol, and corrected for its size, with r²SCAN+rVV10's changes of energy in a larger supercell of 96 atoms at four k-points", "program": "Our DFT code, after the semilocal runs in VASP 6.6.1, with our own scripts for the search, the relaxations and the size correction", "known_error": "As it's run here, against 18 measured levels of s and p elements on a site (13 in Si or Ge), this method was 0.08 eV off on average, or 9% of the gap (36% at worst), and mostly too high, where guessing mid-gap is 32% off. That passed our mark. The tests of the method as it's run here weren't blind: the calculation, and our rules for which values count, were refined after results on those cases had been seen, though nothing was fitted to them."}, "values": {"host_band_gap_eV": 1.3, "stable_charges": [0, -1, -2], "transition_levels": [{"charges": "0/-1", "above_valence_band_eV": 0.14, "below_conduction_band_eV": 1.16}, {"charges": "-1/-2", "above_valence_band_eV": 0.43, "below_conduction_band_eV": 0.86}], "capture_of_a_carrier": {"check_of_the_relaxation_energy": {"method": "r²SCAN+rVV10 in VASP, on its own structures, corrected for each cell's size", "in_the_first_supercell_at_one_k_point_eV": 0.04, "in_96_atoms_with_four_k_points_eV": 0.01}, "charge_before": -1, "captures": "electron", "zero_phonon_line_eV": 0.86, "relaxation_energy_eV": 0.07, "mean_phonon_energy_meV": null, "huang_rhys_factor": null, "classical_barrier_to_nonradiative_capture_eV": null, "emission_peak_if_radiative_eV": 0.8, "emission_width_at_300_K_eV": 0.14}}}, "DD-RSH-CAM": {"method": {"name": "DD-RSH-CAM supercell at one k-point, with the atoms relaxed from where r²SCAN+rVV10 left them after a search in PBEsol, and corrected for its size, with r²SCAN+rVV10's changes of energy in a larger supercell of 96 atoms at four k-points", "program": "Our DFT code, after the semilocal runs in VASP 6.6.1, with our own scripts for the search, the relaxations and the size correction", "known_error": "As it's run here, against 16 measured levels of s and p elements on a site (13 in Si or Ge), this method was 0.10 eV off on average, or 10% of the gap (42% at worst), and mostly too high, where guessing mid-gap is 31% off. That passed our mark. It gave no value for 2 more. The tests of the method as it's run here weren't blind: the calculation, and our rules for which values count, were refined after results on those cases had been seen, though nothing was fitted to them."}, "values": {"host_band_gap_eV": 1.32, "stable_charges": [0, -1, -2], "transition_levels": [{"charges": "0/-1", "above_valence_band_eV": 0.17, "below_conduction_band_eV": 1.16}, {"charges": "-1/-2", "above_valence_band_eV": 0.46, "below_conduction_band_eV": 0.86}]}}}, "formation_energy_from_the_elements_in_mid_gap": {"about": "The guest comes from its element at 0 K, and any atom that it replaces returns to its own, so no compound limits their chemical potentials. The Fermi level is in the middle of HSE06's gap, and each method has its own lowest charge there. The elements have r²SCAN's structures and magnetic orders in each method, but for weak moments and moves worth under 0.05 eV, and any change that r²SCAN found in a larger supercell is added in each. Unless it's noted otherwise, the r²SCAN and rev-vdW-DF2 values are VASP's, shifted by our DFT code's difference from it on single points in r²SCAN. The HSE06 value comes from the same code and supercells as its levels, with no dispersion forces. The rev-vdW-DF2 value comes from single points in VASP on r²SCAN's structures and spins, at each charge within 0.5 eV of the lowest in r²SCAN. HSE06's and rev-vdW-DF2's formation energies haven't been checked against measurements. HSE06's value rests on elemental Mo, and a hybrid is poorly suited to a metal with partly filled d bands.", "r²SCAN+rVV10": {"program": "VASP, shifted towards our DFT code", "charge": -2, "energy_eV": 3.72}, "HSE06": {"program": "our DFT code", "charge": -2, "energy_eV": 3.57, "by_charge_with_fermi_level_at_valence_band_top_eV": {"0": 4.3, "−1": 4.44, "−2": 4.87}}, "rev-vdW-DF2": {"program": "VASP, shifted towards our DFT code", "charge": -2, "energy_eV": 3.5}, "agreement": {"on_the_sign": "they agree", "spread_eV": 0.22, "spread_as_percent_of_the_mean_size": 6}}, "explaining_quantities": {"about": "These are for the first supercell, and the charges that came out stable, except those whose energy is only an estimate. Each functional relaxes from the last one's structure, and stops once it's predicted to gain under 8 meV more (16 in r²SCAN, after its first step), so distances may be a few hundredths of an Å off its own minimum, or still the last one's. One k-point can split bonds that should be equal, by as much as 6% for a soft centre in a narrow gap, and so a splitting of that size doesn't show a real distortion. A guest's move off its site may be false too. Orbitals are Kohn–Sham ones at the supercell's one k-point, which misses the band edges, and count from that functional's own valence-band top with no correction for the cell's charge, so they aren't transition levels. The nearest atoms needn't all be bonded.", "host_band_edges_on_r²SCAN+rVV10's_structure_with_the_mean_potentials_aligned": {"r²SCAN+rVV10": {"valence_band_top_eV": 0.0, "conduction_band_bottom_eV": 1.03}, "HSE06": {"valence_band_top_eV": -0.29, "conduction_band_bottom_eV": 1.14}}, "host_static_permittivity_in_r²SCAN_principal_values": [5.9, 14.9, 14.9], "r²SCAN+rVV10": {"moments_and_shares": "within VASP's atomic spheres", "nearest_atoms_of_the_replaced_atom_Å": {"S": [2.4, 2.4, 2.4, 2.4, 2.4, 2.4]}, "by_charge": {"0": {"nearest_atoms_Å": {"S": [2.21, 2.21, 2.28, 2.29, 2.3], "Mo": [2.92]}, "guest_off_its_site_Å": 0.48, "largest_move_of_a_host_atom_Å": 0.27, "the_cell's_moment_μB": 2, "moment_on_the_guest_μB": 0.02, "highest_filled_orbital": {"eV": -0.43, "percent_on_the_guest": 1}, "lowest_empty_orbital": {"eV": -0.02, "percent_on_the_guest": 0}}, "-1": {"no_atom_moved_in_this_functional": true, "nearest_atoms_Å": {"S": [2.32, 2.32, 2.32, 2.32, 2.37, 2.38]}, "guest_off_its_site_Å": 0.02, "largest_move_of_a_host_atom_Å": 0.09, "the_cell's_moment_μB": 1, "moment_on_the_guest_μB": 0.01, "highest_filled_orbital": {"eV": -0.31, "percent_on_the_guest": 0}, "lowest_empty_orbital": {"eV": -0.05, "percent_on_the_guest": 1}}, "-2": {"no_atom_moved_in_this_functional": true, "nearest_atoms_Å": {"S": [2.33, 2.33, 2.33, 2.33, 2.33, 2.34]}, "guest_off_its_site_Å": 0.01, "largest_move_of_a_host_atom_Å": 0.09, "the_cell's_moment_μB": 0, "highest_filled_orbital": {"eV": -0.21, "percent_on_the_guest": 1}, "lowest_empty_orbital": {"eV": 1.16, "percent_on_the_guest": 0}}}}, "HSE06": {"moments_and_shares": "Hirshfeld's and Voronoi's, in our DFT code", "nearest_atoms_of_the_replaced_atom_Å": {"S": [2.39, 2.39, 2.39, 2.39, 2.39, 2.39]}, "by_charge": {"0": {"nearest_atoms_Å": {"S": [2.2, 2.2, 2.26, 2.27, 2.29], "Mo": [2.93]}, "guest_off_its_site_Å": 0.47, "largest_move_of_a_host_atom_Å": 0.27, "the_cell's_moment_μB": 2, "moment_on_the_guest_μB": 0.05, "highest_filled_orbital": {"eV": -0.54, "percent_on_the_guest": 2}, "lowest_empty_orbital": {"eV": 0.36, "percent_on_the_guest": 2}}, "-1": {"nearest_atoms_Å": {"S": [2.28, 2.28, 2.31, 2.32, 2.36, 2.36]}, "guest_off_its_site_Å": 0.02, "largest_move_of_a_host_atom_Å": 0.11, "the_cell's_moment_μB": 1, "moment_on_the_guest_μB": 0.03, "highest_filled_orbital": {"eV": -0.44, "percent_on_the_guest": 2}, "lowest_empty_orbital": {"eV": 0.39, "percent_on_the_guest": 4}}, "-2": {"nearest_atoms_Å": {"S": [2.31, 2.31, 2.31, 2.31, 2.32, 2.32]}, "guest_off_its_site_Å": 0.0, "largest_move_of_a_host_atom_Å": 0.09, "the_cell's_moment_μB": 0, "highest_filled_orbital": {"eV": -0.33, "percent_on_the_guest": 3}, "lowest_empty_orbital": {"eV": 1.59, "percent_on_the_guest": 0}}}}, "DD-RSH-CAM": {"moments_and_shares": "Hirshfeld's and Voronoi's, in our DFT code", "nearest_atoms_of_the_replaced_atom_Å": {"S": [2.39, 2.39, 2.39, 2.39, 2.39, 2.39]}, "by_charge": {"0": {"nearest_atoms_Å": {"S": [2.2, 2.2, 2.26, 2.27, 2.29], "Mo": [2.93]}, "guest_off_its_site_Å": 0.47, "largest_move_of_a_host_atom_Å": 0.27, "the_cell's_moment_μB": 2, "moment_on_the_guest_μB": 0.05, "highest_filled_orbital": {"eV": -0.53, "percent_on_the_guest": 2}, "lowest_empty_orbital": {"eV": 0.39, "percent_on_the_guest": 2}}, "-1": {"nearest_atoms_Å": {"S": [2.27, 2.27, 2.3, 2.31, 2.37, 2.37]}, "guest_off_its_site_Å": 0.03, "largest_move_of_a_host_atom_Å": 0.11, "the_cell's_moment_μB": 1, "moment_on_the_guest_μB": 0.03, "highest_filled_orbital": {"eV": -0.42, "percent_on_the_guest": 3}, "lowest_empty_orbital": {"eV": 0.43, "percent_on_the_guest": 4}}, "-2": {"nearest_atoms_Å": {"S": [2.31, 2.31, 2.31, 2.31, 2.32, 2.32]}, "guest_off_its_site_Å": 0.0, "largest_move_of_a_host_atom_Å": 0.09, "the_cell's_moment_μB": 0, "highest_filled_orbital": {"eV": -0.31, "percent_on_the_guest": 3}, "lowest_empty_orbital": {"eV": 1.6, "percent_on_the_guest": 0}}}}}, "structure": {"host": {"relaxed_in": "r²SCAN+rVV10", "relaxed_by": "our DFT code", "cell": {"a": 3.175, "c": 18.585}, "sites": [["Mo", "3a", 0, 0, 0], ["S", "3a", 0, 0, 0.2497], ["S", "3a", 0, 0, 0.417]], "starting_structure": "a measured one from the Crystallography Open Database"}, "defect_in_r²SCAN+rVV10": {"supercell_vectors_Å": [[6.351, -3.667, -6.195], [0.0, 7.333, -6.195], [6.351, 3.667, 6.195]], "the_16_nearest_atoms_from_the_guest_by_charge_Å": {"0": [["S", -1.65, -0.6, 1.34], ["S", 1.66, -0.6, 1.34], ["S", -1.47, -0.45, -1.67], ["S", 1.49, -0.46, -1.68], ["S", 0.0, 2.08, 0.98], ["Mo", -1.58, -2.45, -0.26], ["Mo", 1.59, -2.45, -0.26], ["S", 0.0, 2.36, -2.02], ["Mo", -3.25, 0.35, -0.29], ["Mo", 3.25, 0.35, -0.29], ["Mo", -1.59, 3.18, -0.45], ["Mo", 1.6, 3.18, -0.45], ["S", 0.0, -3.36, 1.28], ["S", 0.0, -3.3, -1.85], ["S", -3.14, 2.22, 1.18], ["S", 3.15, 2.23, 1.18]], "-1": [["S", 1.55, -0.89, -1.47], ["S", -1.55, -0.89, -1.48], ["S", 1.55, -0.89, 1.48], ["S", -1.55, -0.89, 1.48], ["S", 0.0, 1.85, 1.48], ["S", 0.0, 1.85, -1.49], ["Mo", 1.63, -2.8, 0.0], ["Mo", -1.63, -2.8, 0.0], ["Mo", 3.25, 0.03, 0.0], ["Mo", -3.25, 0.03, 0.0], ["Mo", 1.62, 2.82, 0.0], ["Mo", -1.62, 2.82, 0.0], ["S", 0.0, -3.65, -1.54], ["S", 0.0, -3.65, 1.55], ["S", 3.18, 1.85, -1.55], ["S", -3.18, 1.85, -1.55]], "-2": [["S", -1.56, -0.91, 1.47], ["S", 1.56, -0.91, 1.47], ["S", -1.56, -0.91, -1.47], ["S", 1.56, -0.91, -1.47], ["S", 0.0, 1.81, 1.48], ["S", 0.0, 1.81, -1.48], ["Mo", -1.63, 2.8, 0.0], ["Mo", 1.63, 2.8, 0.0], ["Mo", -3.24, 0.0, 0.0], ["Mo", 3.25, 0.0, 0.0], ["Mo", -1.62, -2.82, 0.0], ["Mo", 1.62, -2.82, 0.0], ["S", -3.18, 1.83, -1.55], ["S", 3.18, 1.83, -1.55], ["S", -3.18, 1.83, 1.55], ["S", 3.19, 1.83, 1.55]]}}}, "notes": {"on all the methods": ["Charges from +2 to −2 were calculated, in a supercell of 48 atoms whose images lie 9.6 Å apart. There, at one mean-value k-point, away from Γ, VASP relaxed 84 defect structures with PBEsol, and then, with r²SCAN+rVV10, the best at each charge that the defect held. A relaxation stops, often at its first step in the second functional, once it is predicted to gain under 4 meV more in the first or 8 meV in the second (16 after its first step), and that gain is counted. One that runs out of steps may have up to 50 meV left. The size correction (after Kumagai and Oba) uses a static permittivity of 5.9 to 14.9 by axis. That correction takes the crystal as uniform, and served for the search's comparisons of sites, structures and spins in PBEsol and r²SCAN+rVV10, and for relaxation energies. For the formation energies and levels it was then replaced, in each functional and supercell, by a like correction for a Gaussian charge in a stack of dielectric slabs, one for each layer, with 0.7 Å of vacuum between them and the same overall permittivities. That includes a dipole across the nearest gap between layers, whose size was matched to the far atoms' potentials. None of the tests against measurements used the slabs. Of the structures in PBEsol, 48 began from random distortions, at charges of +1, 0, −1 and −2, and one of these came to no usable end. Where PBEsol left other forms near the best there, the lowest few were relaxed in r²SCAN+rVV10 too. Last, five in PBEsol began from the best structure of a nearby charge. That stage, with its finds carried to nearby charges, lowered the first supercell's own state by 0.08 eV at 0. Since the first supercell's size can decide between close structures, three more of them, at charges of −1 and −2, were relaxed in r²SCAN+rVV10 in a larger one too. No clearly lower state came of that.", "Each layer's mean position in its plane was held, since in a supercell one defect can make whole layers slide, as it couldn't in a large crystal.", "An electron that might trap itself beside it wasn't sought.", "Only the nearest neighbours are listed, so longer bonds may be left out.", "Every value leaves out spin–orbit coupling, which in r²SCAN+rVV10 narrows the host's gap by 0.03 eV (3%).", "The host was relaxed with its symmetry kept. On a coarser k-mesh that both codes took, VASP's gap with the supercell's PAW files differs from our DFT code's in HSE06 by +0.014 eV (+1.0%), and in DD-RSH-CAM by +0.005 eV (+0.4%).", "DD-RSH-CAM's share of exact exchange comes from the electronic permittivity in r²SCAN, and wasn't made self-consistent. Fitted to the screening in the random-phase approximation on r²SCAN's bands, its inverse range is 1.39 Å⁻¹.", "The search can still miss a lower structure. In 91 settled defects of a random sample, twelve further random starting structures at each charge that they held lowered the least energy at some Fermi level by over 0.1 eV in 11, in r²SCAN's first supercell. The median of those falls was 0.4 eV (17% of the gap), and the largest 1.9 eV. Counting unstable charges too, 27 of 424 states fell by over 0.1 eV. This record's values include no such further random structures.", "At a charge of 0, the stage with random starts replaced the search's earlier state, for a gain of under 0.5 eV. That earlier state didn't go on to any larger supercell or hybrid, where it could be the lower. ", "To scale any error here, 0.1 eV is 7% of this crystal's gap in HSE06. The tests and other runs of ours that the methods' notes cite mostly used earlier builds of the programs."], "on r²SCAN+rVV10": ["Aligned by the mean electrostatic potential, HSE06's valence-band top lies 0.29 eV below r²SCAN+rVV10's, and its conduction-band bottom 0.11 eV above r²SCAN+rVV10's, whose gap is 1.03 eV with the supercell's settings. Unless it is said below, a deep level stays put while those edges move, so its depth changes by that edge's shift.", "With r²SCAN+rVV10, VASP also relaxed the states that are stable or nearly so in a larger supercell, of 96 atoms whose images lie 12.7 Å apart, and corrected them likewise. That changed their energies by +0.06 eV at +1, +0.09 eV at 0, +0.11 eV at −1 and +0.11 eV at −2. In that cell they and the perfect crystal were last relaxed with four k-points in place of one, which by itself changed their energies by up to 0.09 eV. But at +1 the run with four can't be used, as it didn't finish, moved the far atoms too or brought one of the defect's levels into a band. So the energy there is less sure, and takes that change from the nearest charge that has its own. The results include those changes, while the structures and the relaxation that follows a capture are the first cell's. Any other charge takes the change of the nearest one that was repeated. Counting from the valence-band top, the first cell alone gave (0/−1) at 0.34 eV; (−1/−2) at 0.59 eV. A still larger cell might move the formation energy by up to as much again, either way.", "No positive state was found to be stable in the gap (though the crossing (+1/0) lies only 0.22 eV inside the valence band).", "At a charge of 0, with two unpaired electrons and 81% of the atoms' spin on four Mo, it has 5 S at 2.21 to 2.30 Å, where Mo had 6 S at 2.40 Å (of which 1 S is now 3.11 Å away), and lies 0.5 Å off the site. At a charge of −1, with one unpaired electron and 65% of the atoms' spin on two Mo, it has 6 S at 2.32 to 2.38 Å, where Mo had 6 S at 2.40 Å. At a charge of −2, it has 6 S at 2.33 Å, where Mo had 6 S at 2.40 Å.", "At a charge of −1 the defect can capture an electron from the conduction-band bottom, which frees 0.83 eV. The atoms then move, by 0.5 amu^½ Å in mass-weighted distance, and give 0.04 eV to phonons, so the emission peaks at 0.78 eV. They relax too little within the cell for the phonons' energy to be told from noise, but by a classical estimate the band is 0.11 eV wide at half its height at 300 K. As it came, that energy is 38 meV, for a Huang–Rhys factor of 1.1, which is only for information. The two states' parabolas cross 3.8 eV up, which is the classical barrier to capture without light. Any error in HSE06's gap passes into these energies. With so little relaxation the barrier can't be told from noise either. In our tests of an earlier version of this method in GaN, emission peaks were 0.15 to 0.9 eV too low, or 4 to 26% of its gap.", "These numbers aren't settled, and are only for information. With the Fermi level at the valence-band top, the formation energy came out at 4.80 eV at a charge of +2.", "The chemical potentials rest on energies at 0 K in r²SCAN+rVV10, by our DFT code, of the elements, the host and any competing phases, each relaxed within its symmetry and searched for lower magnetic states in small cells. Those phases were picked from lists of known and predicted crystals by earlier calculations and learned potentials' estimates, so one may have been missed. Unmeasured cells that seem to be only the host with a little of the guest weren't counted.", "The formation energy depends only on the difference between the two chemical potentials, and other pairs may give the same."], "on HSE06": ["Our DFT code then relaxed the perfect cell and six of the defect's structures in HSE06, on the same lattice but without dispersion forces. The perfect cell's atoms moved by up to 0.02 Å, which gained 0.12 eV, and the defect's structures were given the same moves beforehand. The valence-band top and the gap of 1.30 eV are HSE06's by our DFT code for the crystal's own cell, whose atoms were relaxed likewise, but on a k-mesh and with its symmetry kept. That narrowed the gap by 0.13 eV.", "At each structure's end our DFT code searched for a lower electronic state, with the net spin free. The atoms were held in that search, so it can miss a state that is lower only once they have moved. For the states that count it found none more than 0.03 eV lower.", "With r²SCAN+rVV10, VASP also relaxed the states that are stable or nearly so in a larger supercell, of 96 atoms whose images lie 12.7 Å apart, and corrected them likewise. That changed their energies by +0.06 eV at +1, +0.09 eV at 0, +0.11 eV at −1 and +0.11 eV at −2. In that cell they and the perfect crystal were last relaxed with four k-points in place of one, which by itself changed their energies by up to 0.09 eV. But at +1 the run with four can't be used, as it didn't finish, moved the far atoms too or brought one of the defect's levels into a band. So the energy there is less sure, and takes that change from the nearest charge that has its own. HSE06 wasn't run in that cell, and its energies at those charges are given the same changes. Any other charge takes the change of the nearest one that was repeated.", "As the Fermi level rises through the gap, the defect's charge goes from 0 to −1, then −2. (0/−1) lies 0.14 eV above the valence-band top and 1.16 eV below the conduction-band bottom. (−1/−2) lies 0.43 eV above the valence-band top and 0.86 eV below the conduction-band bottom. No positive state was found to be stable in the gap (though the crossing (+1/0) lies only 0.34 eV inside the valence band).", "Counting from the valence-band top, the study from r²SCAN+rVV10's energies, in HSE06's gap of 1.43 eV on r²SCAN's structure, has (0/−1) at 0.35 eV; (−1/−2) at 0.60 eV.", "At a charge of 0, with two unpaired electrons and 77% of the atoms' spin on four Mo, it has 5 S at 2.20 to 2.29 Å, where Mo had 6 S at 2.39 Å (of which 1 S is now 3.10 Å away), and lies 0.5 Å off the site. At a charge of −1, with one unpaired electron and 63% of the atoms' spin on two Mo, it has 6 S at 2.28 to 2.36 Å, where Mo had 6 S at 2.39 Å. At a charge of −2, it has 6 S at 2.31 Å, where Mo had 6 S at 2.39 Å.", "The defect's own relaxation in HSE06 gained 0.01 eV at +2, 0.01 eV at +1, 0.01 eV at 0, 0.05 eV at −1 and 0.01 eV at −2.", "At a charge of −1 the defect can capture an electron from the conduction-band bottom, which frees 0.86 eV. The atoms then move, by 1.0 amu^½ Å in mass-weighted distance, and give 0.07 eV to phonons, so the emission peaks at 0.80 eV. They relax too little within the cell for the phonons' energy to be told from noise, but by a classical estimate the band is 0.14 eV wide at half its height at 300 K. As it came, that energy is 30 meV, for a Huang–Rhys factor of 2.2, which is only for information. The two states' parabolas cross 2.4 eV up, which is the classical barrier to capture without light. Any error in HSE06's gap passes into these energies. With so little relaxation the barrier can't be told from noise either. This hybrid's light, as it's calculated here, wasn't checked against measurement."], "on DD-RSH-CAM": ["Our DFT code then relaxed the perfect cell and six of the defect's structures in DD-RSH-CAM, on the same lattice but without dispersion forces. The perfect cell's atoms moved by up to 0.02 Å, which gained 0.13 eV, and the defect's structures were given the same moves beforehand. The valence-band top and the gap of 1.32 eV are DD-RSH-CAM's by our DFT code for the crystal's own cell, whose atoms were relaxed likewise, but on a k-mesh and with its symmetry kept. That narrowed the gap by 0.13 eV. DD-RSH-CAM's share of exact exchange falls from 100% at short range to 8% at long range, which is the inverse of the crystal's electronic permittivity, and is half way between at 0.3 Å. Where a band edge is made of d levels whose shell isn't full, DD-RSH-CAM's gap can be far too wide: by 1 to 3 eV in the monoxides from MnO to NiO (Liu et al., 2020, J. Phys.: Condens. Matter 32, 015502). In our tests it is 0.7 eV too wide in TiO₂, whose shell is empty, and in LiCoO₂, whose cobalt has no moment, it is 6.5 eV where HSE06 gives 4.2.", "At each structure's end our DFT code searched for a lower electronic state, with the net spin free. The atoms were held in that search, so it can miss a state that is lower only once they have moved. For the states that count it found none more than 0.03 eV lower.", "With r²SCAN+rVV10, VASP also relaxed the states that are stable or nearly so in a larger supercell, of 96 atoms whose images lie 12.7 Å apart, and corrected them likewise. That changed their energies by +0.06 eV at +1, +0.09 eV at 0, +0.11 eV at −1 and +0.11 eV at −2. In that cell they and the perfect crystal were last relaxed with four k-points in place of one, which by itself changed their energies by up to 0.09 eV. But at +1 the run with four can't be used, as it didn't finish, moved the far atoms too or brought one of the defect's levels into a band. So the energy there is less sure, and takes that change from the nearest charge that has its own. DD-RSH-CAM wasn't run in that cell, and its energies at those charges are given the same changes. Any other charge takes the change of the nearest one that was repeated.", "As the Fermi level rises through the gap, the defect's charge goes from 0 to −1, then −2. (0/−1) lies 0.17 eV above the valence-band top and 1.16 eV below the conduction-band bottom. (−1/−2) lies 0.46 eV above the valence-band top and 0.86 eV below the conduction-band bottom. No positive state was found to be stable in the gap (though the crossing (+1/0) lies only 0.32 eV inside the valence band).", "Counting from the valence-band top, the study from r²SCAN+rVV10's energies, in HSE06's gap of 1.4 eV, has (0/−1) at 0.35 eV; (−1/−2) at 0.60 eV. That puts (0/−1) 1.08 eV and (−1/−2) 0.83 eV below HSE06's conduction-band bottom.", "At a charge of 0, with two unpaired electrons and 78% of the atoms' spin on four Mo, it has 5 S at 2.20 to 2.29 Å, where Mo had 6 S at 2.39 Å (of which 1 S is now 3.10 Å away), and lies 0.5 Å off the site. At a charge of −1, with one unpaired electron and 62% of the atoms' spin on two Mo, it has 6 S at 2.27 to 2.37 Å, where Mo had 6 S at 2.39 Å. At a charge of −2, it has 6 S at 2.31 Å, where Mo had 6 S at 2.39 Å.", "The defect's own relaxation in DD-RSH-CAM gained 0.01 eV at +2, 0.01 eV at +1, 0.01 eV at 0, 0.03 eV at −1 and 0.01 eV at −2.", "At a charge of −1 the defect can capture an electron from the conduction-band bottom, which frees 0.86 eV. The atoms then move, by 1.2 amu^½ Å in mass-weighted distance, and give 0.09 eV to phonons, so the emission peaks at 0.77 eV. By the forces that set off that motion, the phonons' mean energy is 31 meV, and so the Huang–Rhys factor is 2.9. That makes the band 0.12 eV wide at half its height in the cold, and 0.17 eV at 300 K. The two states' parabolas cross 1.7 eV up, which is the classical barrier to capture without light. Any error in DD-RSH-CAM's gap passes into these energies. Stiff modes rule the phonons' mean energy, so the Huang–Rhys factor is a lower bound. This hybrid's light, as it's calculated here, wasn't checked against measurement."]}, "run_times": ["HSE06 single point, with a search for lower states, in our DFT code, 2 runs (48 atoms): 73 to 139 s each on 8 vCPUs (AMD EPYC, Intel Xeon).", "HSE06 relaxation, with a search for lower states, in our DFT code, 7 runs (48 atoms): 68 to 1,604 s each on 8 vCPUs (AMD EPYC, Intel Xeon).", "HSE06 band edges of the host in our DFT code (3 atoms): 7 s on 16 vCPUs (AMD EPYC).", "HSE06 relaxation of the host's own cell in our DFT code (3 atoms): 12 s on 8 vCPUs (AMD EPYC).", "HSE06 band edges of the host in our DFT code (3 atoms): 26 s on 8 vCPUs (Intel Xeon).", "DD-RSH-CAM single point, with a search for lower states, in our DFT code, 2 runs (48 atoms): 68 to 165 s each on 8 vCPUs (AMD EPYC).", "DD-RSH-CAM relaxation, with a search for lower states, in our DFT code, 7 runs (48 atoms): 103 to 2,112 s each on 8 vCPUs (AMD EPYC, Intel Xeon).", "DD-RSH-CAM band edges of the host in our DFT code (3 atoms): 7 s on 16 vCPUs (AMD EPYC).", "DD-RSH-CAM relaxation of the host's own cell in our DFT code (3 atoms): 15 s on 8 vCPUs (Intel Xeon).", "DD-RSH-CAM band edges of the host in our DFT code (3 atoms): 17 s on 8 vCPUs (Intel Xeon).", "HSE06 single point of a reference in our DFT code, 2 runs (1 to 2 atoms): 7 to 11 s each on 8 vCPUs (AMD EPYC).", "r²SCAN+rVV10 single point, with a search for lower states, in our DFT code, 4 runs (48 atoms): 67 to 154 s each on 8 vCPUs (AMD EPYC, Intel Xeon).", "r²SCAN+rVV10 single point of a reference in our DFT code, 2 runs (1 to 2 atoms): 3 to 4 s each on 8 vCPUs (AMD EPYC)."]}